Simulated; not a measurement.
{"material": "amorphous SiO₂/largely crystalline HfO₂ with an oxide layer of 50% Dy and 50% Sn", "family": "dipole layers between amorphous silica and largely crystalline hafnia", "design": {"dopant": "Sn", "codopant": "Dy", "share": 50}, "added_cations_1e14_per_cm2": {"Dy": 3.63, "Sn": 3.63}, "method": "Learned potentials made this structure. NEP89 quenched the two films, and PET-MAD relaxed them, and then, with every mass set to 25 u, melted the middle of the stack at 5000 K, held it at 3200 K for 4.5 ps, cooled it to 1400 K in 9 ps and then to 100 K, and relaxed it. r²SCAN in our DFT code at 500 eV (PAW, Γ point, dipole correction) then relaxed it for up to 12 steps, towards 0.12 eV/Å. Atoms tagged 0 stayed where the potentials put them, and those tagged 2 moved as one body. The undoped stacks' and crystalline oxides' values were calculated beforehand in our DFT code, with the same PAW files. A threshold shift is the vacuum step of a blank, which is the same stack with a layer of HfO₂, less this stack's. The learned potential is poor for open 4f shells, so it melted Y in place of Dy, and only the DFT relaxation tells the two apart. There Dy is trivalent, with its 4f electrons held in the core, so their levels are left out of the gap.", "check_against_measurements": "This method missed its check: for six elements, differences between mean shifts were 0.32 V off, where 0.25 was allowed and predicting no change gives 0.44. That supports a large change's direction, and not its size. The other quantities are unchecked. Measured with Dy alone, in other stacks: about −0.25 V from a 1 nm cap, of which an unknown share reached the interface (Van Elshocht et al., Journal of Vacuum Science and Technology B 27, 209, 2009). No measured shift was compared for Sn.", "limits": "There is no silicon channel, gate metal or fixed charge, and the layer was put at the interface by hand. The potentials have no explicit long-range electrostatics. PET-MAD's energies favour large dipoles more than r²SCAN's do, so it probably exaggerates differences between layers. The slab's free faces can set its gap. The melt's height is fixed by an assumed volume for each oxide, which the added thickness mostly repeats.", "note": "This is one small glass. Its step scatters from glass to glass by 0.6 to 1.2 V, depending on the layer, so only the mean of many is a prediction. A state's shares are as our DFT code divides it among the atoms, and another division would give other shares.", "caution": "Some of these results are doubtful; see the notes after them.", "zero_of_the_shifts": "The blank only adds HfO₂ to HfO₂, which should shift nothing, yet its vacuum step lies 0.26 ± 0.05 V from that of the stack with no layer, for an unknown cause. So the zero of these shifts is unsure by about that much, and those from the blank were mostly more negative than the measured ones. This layer's mean shift is negative from the blank and positive from the stack with no layer, so the calculation doesn't show which way it moves a threshold.", "threshold_shift_of_all_cells_V": {"mean": -0.231, "standard_error": 0.069, "cells": 121, "mean_from_the_stack_with_no_layer": 0.03}, "r2SCAN": {"vacuum_step_hafnia_less_silica_eV": -0.602, "slab_gap_eV": 2.862, "highest_filled_state_shares": {"Si": 0.0, "O": 0.95, "Hf": 0.04, "Sn": 0.0, "Dy": 0.01}, "lowest_empty_state_shares": {"Si": 0.04, "O": 0.58, "Hf": 0.08, "Sn": 0.28, "Dy": 0.02}, "threshold_shift_V": -1.311, "largest_force_left_eV_per_angstrom": 0.055, "dopants": {"Dy": {"effective_coordination_number": 5.6, "oxygen_bond_angstrom": 2.277, "share_of_its_oxygens_on_Si": 0.52, "share_of_its_oxygens_on_Hf": 0.39}, "Sn": {"effective_coordination_number": 5.3, "oxygen_bond_angstrom": 2.041, "share_of_its_oxygens_on_Si": 0.44, "share_of_its_oxygens_on_Hf": 0.44}}, "Si_O_Si_bridges": 40, "oxygens_on_one_Si": 17, "O_O_bonds": 0}, "structure_from_the_learned_potentials": {"cell_angstrom": [10.5, 10.5, 29.0], "elements": "Si Si O O O O Si Si O Si Si Si O O Si O O O O O Si Si Si O Si Si O O Si Si O Si O O O O O Si Si O O O O O O O O O O O Si O Si O O O Si O O O Si O O O O O O O O Si Si O O O O O O O O Hf Hf O Hf Hf O O Hf O O Hf Hf O O O Hf O O O O O O O Hf O O Hf Hf Hf Hf O O Hf Hf O O O Hf Hf O O O O O O Hf O O Hf Hf O O O O Hf O O Hf O O O Hf O Hf O O Sn Sn O O O O O O O O O Dy Dy Dy O Dy O O Sn O Sn", "tags": "0101000101110111110101010110000011101111000110111011010110100001100110101222221122222221122112121212111111122221122122211121221212122111112211111111111111111111111111", "positions_angstrom": [[0.085, 1.847, 6.205], [1.062, 8.149, 9.219], [5.733, 1.923, 8.868], [1.519, 9.242, 15.683], [9.48, 2.924, 5.574], [9.494, 8.159, 6.145], [8.336, 3.964, 6.201], [2.423, 8.858, 11.916], [6.788, 7.422, 5.916], [4.73, 3.574, 11.247], [6.669, 1.537, 10.084], [1.662, 4.348, 15.458], [6.843, 3.628, 5.626], [3.079, 7.534, 12.481], [5.169, 9.269, 10.746], [5.66, 0.687, 13.536], [5.814, 8.282, 11.9], [8.173, 7.926, 10.816], [8.656, 5.58, 6.097], [7.874, 9.47, 12.986], [0.212, 9.227, 6.496], [9.914, 4.338, 11.204], [4.4, 2.756, 8.473], [7.37, 6.913, 13.34], [8.275, 7.118, 6.577], [8.819, 6.909, 9.704], [1.45, 8.823, 10.619], [4.267, 8.167, 5.134], [3.259, 9.254, 5.884], [3.869, 7.798, 8.252], [1.657, 8.867, 5.773], [5.261, 3.991, 5.887], [8.511, 2.752, 15.924], [8.898, 5.498, 10.535], [1.016, 4.61, 11.695], [4.216, 2.88, 5.262], [6.25, 10.468, 10.478], [7.252, 0.352, 13.721], [8.246, 6.728, 15.042], [3.919, 3.476, 9.815], [1.594, 2.156, 5.656], [10.28, 0.24, 6.009], [2.362, 7.375, 8.68], [4.786, 8.257, 9.533], [9.655, 7.48, 14.373], [8.092, 7.309, 8.197], [8.207, 1.744, 9.554], [3.767, 9.861, 11.414], [6.013, 2.522, 11.252], [3.715, 9.208, 7.455], [5.713, 7.781, 16.284], [9.168, 3.716, 12.471], [5.203, 6.975, 5.813], [0.148, 4.251, 14.898], [8.313, 3.641, 7.782], [1.677, 9.857, 12.946], [7.425, 8.079, 12.255], [0.012, 2.103, 7.807], [10.39, 7.098, 9.433], [4.516, 6.73, 7.253], [3.172, 1.799, 5.933], [5.078, 5.465, 5.188], [3.427, 1.845, 7.544], [5.086, 4.996, 11.812], [10.134, 3.425, 9.873], [3.462, 0.288, 5.377], [4.916, 3.97, 7.5], [9.623, 9.192, 16.363], [8.575, 1.218, 13.347], [9.313, 2.744, 8.675], [1.965, 3.727, 12.699], [0.502, 9.185, 8.115], [7.333, 5.296, 15.05], [4.36, 4.245, 22.053], [1.884, 2.489, 23.811], [4.693, 5.994, 23.865], [9.943, 2.487, 23.866], [1.884, 5.992, 23.812], [5.462, 0.738, 17.998], [9.498, 5.986, 18.463], [3.25, 9.491, 22.338], [7.133, 9.493, 23.81], [5.838, 7.74, 23.44], [0.586, 4.237, 23.441], [4.36, 0.742, 22.054], [1.833, 7.742, 21.852], [0.586, 7.738, 23.439], [2.977, 6.036, 20.223], [8.169, 9.529, 20.242], [0.589, 0.738, 23.441], [8.501, 9.49, 22.338], [0.454, 6.047, 20.016], [3.497, 0.807, 15.209], [9.613, 0.739, 22.053], [4.27, 2.602, 18.346], [7.083, 7.738, 21.852], [3.005, 9.57, 20.148], [1.884, 9.49, 23.811], [2.978, 0.71, 18.01], [7.134, 5.993, 23.812], [7.299, 0.144, 15.334], [0.466, 9.498, 19.791], [6.848, 4.255, 19.773], [8.244, 0.625, 18.225], [8.058, 4.356, 18.108], [1.605, 7.749, 19.746], [1.511, 4.241, 19.72], [3.249, 5.994, 22.338], [5.836, 0.74, 23.44], [4.692, 9.491, 23.865], [7.131, 2.49, 23.81], [4.238, 9.496, 18.46], [9.484, 9.501, 18.275], [9.944, 5.988, 23.863], [1.833, 4.241, 21.855], [5.547, 4.418, 17.98], [8.5, 2.488, 22.339], [8.5, 5.989, 22.338], [4.69, 2.494, 23.866], [0.498, 2.451, 19.885], [3.045, 2.379, 20.08], [2.081, 2.963, 16.26], [9.61, 4.236, 22.054], [8.154, 2.522, 20.144], [3.25, 2.493, 22.338], [7.083, 0.74, 21.854], [0.391, 7.594, 18.052], [5.835, 4.242, 23.441], [0.543, 7.472, 16.036], [7.08, 4.242, 21.855], [8.217, 5.913, 20.181], [1.833, 0.743, 21.853], [9.611, 7.74, 22.051], [6.922, 7.742, 19.775], [5.659, 6.009, 20.012], [3.075, 4.302, 18.38], [6.929, 0.744, 19.699], [4.953, 9.255, 16.379], [4.362, 7.743, 22.051], [9.943, 9.488, 23.865], [1.596, 0.773, 19.705], [0.443, 0.721, 17.878], [4.213, 5.99, 18.602], [5.699, 9.429, 19.791], [7.218, 7.846, 15.737], [5.453, 0.674, 15.827], [1.736, 0.799, 16.254], [8.339, 7.781, 18.429], [5.668, 2.54, 19.767], [0.132, 1.159, 15.116], [3.116, 7.751, 18.303], [1.276, 2.323, 13.086], [4.807, 6.74, 15.486], [5.404, 2.653, 16.232], [1.776, 5.839, 16.112], [2.561, 4.531, 14.004], [10.021, 9.772, 14.271], [3.208, 0.962, 13.093], [4.794, 6.482, 13.301], [9.263, 6.306, 16.408], [9.525, 2.494, 18.112], [3.442, 3.019, 12.163], [5.662, 7.475, 17.932], [9.677, 2.72, 14.171], [0.2, 4.366, 18.174], [6.975, 3.936, 16.384]]}, "structure_after_r2SCAN": {"cell_angstrom": [10.5, 10.5, 29.0], "elements": "Si Si O O O O Si Si O Si Si Si O O Si O O O O O Si Si Si O Si Si O O Si Si O Si O O O O O Si Si O O O O O O O O O O O Si O Si O O O Si O O O Si O O O O O O O O Si Si O O O O O O O O Hf Hf O Hf Hf O O Hf O O Hf Hf O O O Hf O O O O O O O Hf O O Hf Hf Hf Hf O O Hf Hf O O O Hf Hf O O O O O O Hf O O Hf Hf O O O O Hf O O Hf O O O Hf O Hf O O Sn Sn O O O O O O O O O Dy Dy Dy O Dy O O Sn O Sn", "tags": "0101000101110111110101010110000011101111000110111011010110100001100110101222221122222221122112121212111111122221122122211121221212122111112211111111111111111111111111", "positions_angstrom": [[0.085, 1.847, 6.205], [1.059, 8.145, 9.207], [5.733, 1.923, 8.868], [1.47, 9.462, 15.526], [9.48, 2.924, 5.574], [9.494, 8.159, 6.145], [8.336, 3.964, 6.201], [2.401, 8.959, 11.864], [6.788, 7.422, 5.916], [4.77, 3.68, 11.196], [6.681, 1.58, 10.083], [1.619, 4.544, 15.326], [6.843, 3.628, 5.626], [3.073, 7.652, 12.446], [5.144, 9.332, 10.7], [5.609, 0.8, 13.381], [5.794, 8.358, 11.855], [8.19, 8.046, 10.732], [8.656, 5.58, 6.097], [7.832, 9.603, 12.884], [0.212, 9.227, 6.496], [9.906, 4.434, 11.141], [4.4, 2.756, 8.473], [7.416, 7.014, 13.192], [8.275, 7.118, 6.577], [8.816, 6.96, 9.678], [1.416, 8.856, 10.588], [4.267, 8.167, 5.134], [3.259, 9.254, 5.884], [3.869, 7.798, 8.252], [1.657, 8.867, 5.773], [5.261, 3.991, 5.887], [8.425, 2.969, 15.783], [8.849, 5.557, 10.493], [0.997, 4.736, 11.619], [4.216, 2.88, 5.262], [6.246, 10.512, 10.459], [7.201, 0.49, 13.605], [8.206, 6.91, 14.852], [3.916, 3.495, 9.796], [1.594, 2.156, 5.656], [10.28, 0.24, 6.009], [2.362, 7.375, 8.68], [4.797, 8.28, 9.512], [9.641, 7.674, 14.189], [8.092, 7.309, 8.197], [8.22, 1.755, 9.551], [3.735, 9.94, 11.315], [6.038, 2.608, 11.217], [3.715, 9.208, 7.455], [5.653, 7.981, 16.102], [9.128, 3.826, 12.388], [5.203, 6.975, 5.813], [0.129, 4.412, 14.718], [8.313, 3.641, 7.782], [1.644, 9.994, 12.84], [7.422, 8.209, 12.153], [0.012, 2.103, 7.807], [10.395, 7.088, 9.412], [4.516, 6.73, 7.253], [3.172, 1.799, 5.933], [5.078, 5.465, 5.188], [3.427, 1.845, 7.544], [5.149, 5.133, 11.661], [10.128, 3.488, 9.836], [3.462, 0.288, 5.377], [4.916, 3.97, 7.5], [9.562, 9.391, 16.146], [8.52, 1.353, 13.217], [9.313, 2.744, 8.675], [1.975, 3.868, 12.617], [0.502, 9.185, 8.115], [7.26, 5.482, 14.884], [4.26, 4.478, 21.835], [1.784, 2.723, 23.592], [4.593, 6.228, 23.646], [9.842, 2.721, 23.647], [1.784, 6.226, 23.593], [5.37, 0.955, 17.786], [9.41, 6.211, 18.272], [3.15, 9.725, 22.119], [7.032, 9.727, 23.591], [5.738, 7.974, 23.221], [0.486, 4.47, 23.222], [4.26, 0.976, 21.836], [1.732, 7.976, 21.634], [0.485, 7.972, 23.221], [2.883, 6.28, 19.994], [8.076, 9.756, 20.022], [0.488, 0.971, 23.222], [8.401, 9.724, 22.119], [0.357, 6.277, 19.823], [3.431, 1.013, 15.048], [9.512, 0.972, 21.834], [4.159, 2.831, 18.13], [6.983, 7.972, 21.634], [2.918, 9.797, 19.933], [1.784, 9.723, 23.592], [2.887, 0.921, 17.814], [7.034, 6.227, 23.594], [7.233, 0.34, 15.217], [0.376, 9.719, 19.587], [6.738, 4.488, 19.568], [8.147, 0.84, 18.02], [7.963, 4.588, 17.915], [1.521, 7.974, 19.533], [1.42, 4.474, 19.513], [3.149, 6.227, 22.12], [5.735, 0.974, 23.222], [4.592, 9.724, 23.646], [7.03, 2.723, 23.591], [4.149, 9.715, 18.258], [9.402, 9.726, 18.054], [9.843, 6.222, 23.644], [1.732, 4.474, 21.636], [5.451, 4.634, 17.749], [8.399, 2.721, 22.12], [8.4, 6.222, 22.119], [4.59, 2.728, 23.648], [0.408, 2.678, 19.692], [2.954, 2.599, 19.862], [2.042, 3.159, 16.125], [9.51, 4.47, 21.836], [8.064, 2.751, 19.92], [3.15, 2.727, 22.119], [6.982, 0.974, 21.635], [0.306, 7.812, 17.858], [5.735, 4.476, 23.223], [0.501, 7.693, 15.851], [6.98, 4.476, 21.636], [8.117, 6.144, 19.97], [1.733, 0.977, 21.634], [9.511, 7.973, 21.832], [6.837, 7.97, 19.561], [5.555, 6.227, 19.79], [2.992, 4.532, 18.19], [6.833, 0.964, 19.484], [4.878, 9.445, 16.158], [4.261, 7.976, 21.833], [9.842, 9.722, 23.646], [1.5, 0.994, 19.506], [0.348, 0.947, 17.69], [4.123, 6.224, 18.366], [5.605, 9.656, 19.586], [7.144, 8.033, 15.518], [5.382, 0.874, 15.655], [1.664, 1.015, 16.084], [8.258, 8.005, 18.221], [5.572, 2.77, 19.537], [0.06, 1.348, 14.958], [3.032, 7.983, 18.075], [1.323, 2.441, 12.953], [4.746, 6.881, 15.379], [5.344, 2.858, 15.996], [1.713, 6.04, 15.966], [2.553, 4.717, 13.899], [9.996, 9.965, 14.063], [3.188, 1.104, 12.943], [4.788, 6.574, 13.202], [9.205, 6.511, 16.211], [9.419, 2.716, 17.971], [3.498, 3.197, 12.148], [5.602, 7.713, 17.747], [9.58, 2.889, 14.086], [0.113, 4.589, 17.978], [6.878, 4.148, 16.212]]}, "notes_on_the_results": {"known_limit": "Where our DFT code holds a lanthanide's 4f shell in the core, it uses pslibrary's PAW files with an added f projector. That projector was set by agreement with VASP, so a repeat in VASP isn't wholly independent. "}, "run_times": ["melt and quench of 2 cells with the learned potential PET-MAD, 64 runs (166 atoms): 2,540 to 7,335 s each on 4 vCPUs (AMD EPYC, Intel Xeon).", "r²SCAN relaxation in our DFT code, 127 runs (166 atoms): 110 to 2,167 s each on 16 vCPUs (AMD EPYC, Intel Xeon).", "HSE06 single point in our DFT code, 3 runs (166 atoms): 571 to 743 s each on 16 vCPUs (AMD EPYC)."]}